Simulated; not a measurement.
{"formula": "TiNb2B2", "space_group": "P4/mbm", "property": "electron–phonon coupling and superconductivity", "method": {"name": "Harmonic phonons and their coupling to the electrons by linear response in r²SCAN, without spin–orbit coupling, and then the isotropic Eliashberg equations, with an assumed μ* of 0.13, the conventional value (arXiv:cond-mat/9604124), which we take at the phonons' root mean square energy", "program": "dft", "known_error": "In our tests on 39 superconductors it gave 0.3 to 5.5 times the measured transition temperature, and typically 1.3 times, on 20 its λ was typically 1.5 times the value inferred from experiment, and a few metals that hardly superconduct, or don't, got transitions of up to 12 K."}, "notes": ["The mesh of phonons stands for a supercell 12 Å wide. The electrons' smearing of 0.4 eV, with which the phonons were calculated, can hide a weak charge-density wave. For the sums over the Fermi surface, the phonons and their coupling were interpolated onto a much denser mesh.", "Spin fluctuations are left out, and if they are strong here they would lower the transition, or remove it.", "Our own script gets the gap at 0 K, which is Δ and not 2Δ, from the isotropic transition by Mitrović's fit, the coherence length from that gap, and the penetration depth from λ and the plasma energy, as means over directions for a crystal without defects."], "caution": "Some of these results are doubtful; see the notes after them.", "structure": {"cell": {"a": 6.122, "c": 3.277}, "sites": [["Ti", "2a", 0, 0, 0], ["Nb", "4h", 0.179, 0.679, 0.5], ["B", "4g", 0.3944, 0.8944, 0]], "relaxed_in": "r²SCAN", "starting_structure": "a calculated one from the Open Quantum Materials Database"}, "values": {"electron_phonon_coupling_lambda": 0.41, "lambda_by_the_element_that_moves": {"Ti": 0.11, "Nb": 0.23, "B": 0.06}, "three_lowest_branches_share_of_lambda_percent": 15, "most_strongly_coupled_share_of_the_zone_that_gives_half_of_lambda_percent": 47, "superconducting_temperature_K": 0.69, "superconducting_temperature_at_other_mu_star_K": {"0.10": 1.5, "0.16": 0.24}, "superconducting_temperature_anisotropic_K": 0.83, "superconducting_temperature_by_mcmillans_formula_K": 0.77, "superconducting_temperature_by_allen_and_dynes_formula_K": 0.79, "superconducting_gap_meV": 0.1, "london_penetration_depth_nm": 53, "coherence_length_nm": 560, "sommerfeld_coefficient_with_phonon_enhancement_mJ_per_K2_per_mol_of_formula_units": 10, "states_of_both_spins_at_fermi_level_per_eV_per_atom": 0.61, "plasma_energy_eV": 4.5, "root_mean_square_fermi_speed_1e6_m_per_s": 0.39, "coupling_weighted_logarithmic_mean_phonon_energy_meV": 30, "coupling_weighted_root_mean_square_phonon_energy_meV": 36, "lambda_times_mean_square_phonon_energy_meV2": 520, "phonon_energy_below_which_half_of_lambda_lies_meV": 27, "highest_phonon_energy_meV": 85}, "ground_state": {"method": "r²SCAN", "program": "dft", "energy_above_hull_meV_per_atom": 0, "magnetic_order": "none"}, "notes_on_the_results": {"notes": ["The anisotropic transition temperature is from equations that let the gap vary over the Fermi surface, and follow the density of states away from the Fermi level. At a quarter of that temperature, the middle 90% of the states at the Fermi level have gaps of 0.086 to 0.156 meV, a spread of 58% of their mean. With a transition under 1 K, that spread is unsure, and isn't among the values.", "With an eighth of the points on the mesh for the Fermi surface, λ comes out within 1%, and the transition within 0.1 K. The full mesh's density of states is within 3% of the converged one. The phonons' own mesh wasn't refined. At q = (0, 0, 0.5), q = (0.5, 0, 0) and q = (0.5, 0.5, 0.5) in the reciprocal axes of the cell that is given, where a distortion would double the primitive cell, the phonons are merely interpolated, so an instability there could be missed."]}, "run_times": {"this_property": ["r²SCAN single point, 2 runs (10 atoms): 5 s (72 k-points) and 15 s (704 k-points) on 4 vCPUs (Intel Xeon 6975P-C).", "r²SCAN relaxation (10 atoms, 300 k-points, 4 steps): 7 s on 4 vCPUs (Intel Xeon 6975P-C).", "r²SCAN DFPT electron–phonon coupling with its ground state, Boltzmann resistivity and Eliashberg equations (10 atoms, 324 k-points, 12-point q-mesh, 6,144-point fine k- and q-mesh): 47 min on 60 vCPUs (AMD EPYC).", "Together these used 47 vCPU-hours."]}}